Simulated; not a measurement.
{"formula": "CaAg2Al2", "space_group": "I4/mmm", "property": "plasma frequency and Fermi velocity", "method": {"name": "r²SCAN", "program": "The DFT code and BoltzTraP2 26.3.1", "known_error": "In our tests on 28 metals, its plasma frequencies missed the measured ones by 13% in the median and were mostly too high, most of all in the magnets Fe and FeSn, at 1.7 and 2.6 times the measured."}, "notes": ["BoltzTraP2 interpolated the bands from 525 irreducible k-points. The sums over the Fermi surface are at 300 K, without spin–orbit coupling. The plasma frequency is Drude's, unscreened. All electrons are taken to have one mean free path λ, which isn't calculated. Correlations that make electrons heavier are left out."], "values": {"plasma_frequency_eV": 6.51, "rms_fermi_velocity_1e5_m_per_s": 8.51, "resistivity_times_mean_free_path_1e-16_ohm_m2": 10.3, "lowest_plasma_frequency_eV": 5.52, "highest_plasma_frequency_eV": 6.95, "resistivity_times_mean_free_path_along_best_axis_1e-16_ohm_m2": 9.06, "resistivity_times_mean_free_path_along_worst_axis_1e-16_ohm_m2": 14.1}, "structure": {"cell": {"a": 4.229, "c": 11.615}, "sites": [["Ca", "2a", 0, 0, 0], ["Ag", "4e", 0, 0, 0.3823], ["Al", "4d", 0, 0.5, 0.25]], "relaxed_in": "r²SCAN", "starting_structure": "a calculated one from the Open Quantum Materials Database"}, "ground_state": {"method": "r²SCAN", "program": "dft", "energy_above_hull_meV_per_atom": 62, "magnetic_order": "none"}, "notes_on_the_results": {"notes": ["The plasma frequency is 6.95 eV in the ab plane and 5.52 along c, with a root mean square of 6.51. On their own k-mesh, these sums have 0.46 states per eV and atom at the Fermi level.", "The resistivity times λ is 9.06 × 10⁻¹⁶ Ω m² in the ab plane and 14.1 along c, with a harmonic mean of 10.3."]}, "run_times": {"this_property": ["r²SCAN single point with band energies, 4 runs (5 atoms, 512 k-points): from 16 s (bands at 87 k-points) to 36 s (bands at 320 k-points) on 4 vCPUs (Intel Xeon), summing to 1.8 min.", "r²SCAN single point with band energies (5 atoms, 512 k-points, bands at 525 k-points): 6 s on 16 vCPUs (AMD EPYC).", "BoltzTraP2, band interpolation and Boltzmann transport, 3 runs (5 atoms, 5 bands): from 11 s (87 irreducible k-points) to 14 s (180 irreducible k-points) on 4 vCPUs (AMD EPYC), summing to 37 s.", "Together these used 11 vCPU-minutes."]}}